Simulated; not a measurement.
{"formula": "VO", "space_group": "Pmmn", "property": "sound speeds, the Debye temperature, and rough estimates of the thermal conductivity", "method": {"name": "Christoffel's equation for sound, starting from the crystal as relaxed in LAK", "program": "VASP 6.6.1", "in_general": "The elastic constants, from strained cells in the ground state's own method, give the speeds and the Debye temperature. Cahill's model gives the conductivity of a glass, and Slack's formula a rough one for the crystal, with no scattering calculated and the anharmonicity guessed from Poisson's ratio. In our test on 51 measured crystals, with r²SCAN's elastic constants, Slack's was typically off by a factor of 2.6, either way. The ground state's own program gives the stresses. Our own scripts fit the elastic constants to them, and apply the published formulas.", "caveats": ["Real VO has many of both its V and its O sites empty. This is the ideal structure, with none empty."]}, "caution": "Some of these results are doubtful; see the notes after them.", "values": {"longitudinal_sound_speed_of_a_polycrystal_in_km/s": null, "shear_sound_speed_of_a_polycrystal_in_km/s": null, "Debye_mean_of_the_sound_speeds_in_km/s": null, "highest_sound_speed_in_any_direction_in_km/s": null, "lowest_sound_speed_in_any_direction_in_km/s": null, "acoustic_impedance_of_a_polycrystal_in_MRayl": null, "Debye_temperature_from_the_elastic_constants_in_K": null, "least_lattice_thermal_conductivity_at_300_K_by_Cahill's_model_in_W/(m_K)": null, "lattice_thermal_conductivity_at_300_K_by_Slack's_formula_in_W/(m_K)": null}, "structure": {"origin_choice": 2, "cell": {"a": 3.171, "b": 4.319, "c": 2.979}, "sites": [["V", "2a", 0.25, 0.25, 0.2129], ["O", "2b", 0.25, 0.75, 0.2829]], "relaxed_in": "LAK", "starting_structure": "a calculated one from the Materials Project"}, "notes_on_the_results": {"notes": ["Sound, from the elastic constants by VASP's LAK: not settled. A strained cell lies 0.9 meV per atom lower than it would if its stress were linear in the strain, so the stresses give no reliable elastic constants. That can happen where a strain lets an open shell's orbitals or spins settle into another state, or where the crystal is near an instability."]}, "run_times": {"this_calculation": ["The learned potential PET-OMat, finite-difference Hessian to precondition DFT's relaxation, 7 runs (8 atoms): 10 to 13 s each on 4 vCPUs (Intel Xeon), summing to 79 s.", "VASP, LAK relaxation in a fixed cell for the elastic constants, 7 runs (8 atoms, 210 k-points, spin-polarised): from 2.2 min (2 steps) to 18 min (10 steps) on 16 vCPUs, summing to 53 min.", "Together these used 14 vCPU-hours."]}}